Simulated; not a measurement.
{"formula": "CrFe14Ge", "space_group": "Cmmm", "property": "magnetic ground state among collinear orders", "method": {"name": "r²SCAN", "program": "dft", "known_error": "On metals of V to Ni other than oxides and halides in our tests, it told rightly whether a magnet has a net moment or is an antiferromagnet in 82 of 96, made strong magnets' net moments 14% too large on average, and gave moments to 13 of 22 that have no magnetic order. Its competing phases and elements may have used any of our builds. Put on one zero, their energies agreed within 0.13 meV per atom in nine of ten, but about one magnetic run in fifty ended in another state."}, "notes": ["The moments are spins alone, and a site's is that within a sphere whose radius is about 0.4 of its atom's shortest bond.", "A label such as Fe1 counts that element's sites, in the structure's order.", "Moments that are too large can reverse the polarisation's sign, as they do in iron.", "r²SCAN puts the magnetic metals Cr, Fe and Co too low in energy beside many of their compounds, so one that has been made can seem unstable, most of all where that element is among its competing phases.", "In our tests r²SCAN made most magnetic metals' net moments too large, a few by over half. A weak moment can be several times too large, and even a large one may not be real."], "caution": "Some of these results are doubtful; see the notes after them.", "structure": {"cell": {"a": 5.911, "b": 8.036, "c": 8.037}, "sites": [["Cr", "2a", 0, 0, 0], ["Fe", "2c", 0.5, 0, 0.5], ["Fe", "2d", 0, 0, 0.5], ["Fe", "4e", 0.25, 0.25, 0], ["Fe", "4f", 0.25, 0.25, 0.5], ["Fe", "8n", 0, 0.2524, 0.248], ["Fe", "8o", 0.2479, 0, 0.2553], ["Ge", "2b", 0.5, 0, 0]], "relaxed_in": "r²SCAN", "starting_structure": "a calculated one from the Alexandria database"}, "values": {"magnetic_order": "ferrimagnetic", "kind_of_order_is_decided_in_this_method": true, "net_moment_μB_per_formula_unit": 33.2, "magnetisation_T": 2.03, "site_moments_μB": {"Cr": -2.83, "Fe1": 2.82, "Fe2": 2.71, "Fe3": 2.57, "Fe4": 2.83, "Fe5": 2.74, "Fe6": 2.72, "Ge": -0.09}, "spin_polarisation_at_fermi_level_percent": -42, "list_of_orders": [{"order": "the ground state's order (spins opposed in none of the Fe2–Fe6 pairs at 2.45 Å, none of the Fe1–Fe6 pairs at 2.47 Å, none of the Fe3–Fe5 pairs at 2.48 Å, all of the Cr–Fe3 pairs at 2.49 Å and none of the Fe1–Fe4 pairs at 2.49 Å)", "energy_meV_per_magnetic_atom": 0}, {"order": "spins opposed in none of the Fe2–Fe6 pairs at 2.45 Å, none of the Fe1–Fe6 pairs at 2.47 Å, half of the Fe3–Fe5 pairs at 2.48 Å, half of the Cr–Fe3 pairs at 2.49 Å and none of the Fe1–Fe4 pairs at 2.49 Å (1.8 μB on Cr)", "energy_meV_per_magnetic_atom": 70}, {"order": "spins opposed in none of the Fe2–Fe6 pairs at 2.45 Å, none of the Fe1–Fe6 pairs at 2.47 Å, none of the Fe3–Fe5 pairs at 2.48 Å, all of the Cr–Fe3 pairs at 2.49 Å and half of the Fe1–Fe4 pairs at 2.49 Å", "energy_meV_per_magnetic_atom": 91}, {"order": "spins opposed in all of the Fe2–Fe6 pairs at 2.45 Å, none of the Fe1–Fe6 pairs at 2.47 Å, none of the Fe3–Fe5 pairs at 2.48 Å, all of the Cr–Fe3 pairs at 2.49 Å and none of the Fe1–Fe4 pairs at 2.49 Å", "energy_meV_per_magnetic_atom": 98}]}, "ground_state": {"method": "r²SCAN", "program": "dft", "energy_above_hull_meV_per_atom": 41}, "notes_on_the_results": {"notes": ["By their coarse meshes of k-points, the list's energies can be several meV off.", "The polarisation is averaged over about 0.1 eV, and is negative since it favours the minority spin.", "Spins are parallel out to 2.47 Å, and opposed in all of the Cr–Fe3 pairs at 2.49 Å and in none of the Fe1–Fe4 pairs at 2.49 Å.", "This is the lowest state found from 89 collinear starts. The list's distances and energies, per Cr or Fe atom, are from rougher runs with fewer k-points, on the structure relaxed from parallel spins. Some spins of a parallel start turned over by themselves, so there is no relaxed parallel state to compare with. The list leaves out further states, from +112 up."]}}